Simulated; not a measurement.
{"formula": "SrSn2P2", "space_group": "P-3m1", "property": "relaxed structure and formation energy", "method": {"name": "r²SCAN+rVV10", "program": "dft", "known_error": "On layered crystals in our tests, it missed measured formation enthalpies by 0.08 eV per atom and volumes by 1.9% on average. Its competing phases and elements may have used any of our builds. Put on one zero, their energies agreed within 0.13 meV per atom in nine of ten, but about one magnetic run in fifty ended in another state."}, "notes": ["A learned potential took the relaxation's first steps, and DFT finished it. No distortion of lower symmetry was looked for, except any that an order of spins or orbitals brings, so the crystal may be unstable against one.", "The values with spin–orbit coupling rest on a further run, with no atom moved. All the others leave it out.", "The hull is built from a list of measured and predicted phases of these elements, in the same method. Most of those were relaxed by a learned potential and then loosely by DFT, which in a few left the potential's cell as it was."], "caution": "Some of these results are doubtful; see the notes after them.", "values": {"formation_energy_eV_per_atom": -0.585, "energy_above_hull_meV_per_atom": 38, "cohesive_energy_eV_per_atom": 3.78, "band_gap_eV": 0.0, "states_at_fermi_level_per_eV_per_atom": 0.016, "unenhanced_sommerfeld_coefficient_mJ_per_K2_per_mol_of_atoms": 0.04, "density_g_per_cm3": 4.72, "volume_Å3_per_atom": 27.24, "magnetic_order": "none", "formation_energy_with_spin_orbit_eV_per_atom": -0.579, "band_gap_with_spin_orbit_eV": 0.0, "states_at_fermi_level_with_spin_orbit_per_eV_per_atom": 0.017, "dimensions_of_bonding": 2, "is_polar": false, "nearest_neighbours_Å": {"Sn–P": 2.7, "Sr–P": 3.05}, "neighbours": {"Sr": "6 P at 3.05 Å [SrP₆ octahedron, angles 83 to 97°]", "Sn": "3 P at 2.70 Å [SnP₃ trigonal pyramid]", "P": "3 Sn at 2.70 Å and 3 Sr at 3.05 Å"}, "shortest_distances_of_other_pairs_Å": {"Sn–Sn": 3.83}, "lowest_mixture_of_other_formulas": [{"formula": "Sr3Sn2P4", "space_group": "Cmce", "share_of_atoms": 0.36, "formation_energy_eV_per_atom": -0.952, "structure_is_from": "the Materials Project"}, {"formula": "SrP3", "space_group": "C2/m", "share_of_atoms": 0.32, "formation_energy_eV_per_atom": -0.798, "structure_is_from": "the Materials Project"}, {"formula": "Sn", "share_of_atoms": 0.32}], "energy_above_that_mixture_meV_per_atom": 13}, "structure": {"cell": {"a": 4.019, "c": 9.739}, "sites": [["Sr", "1a", 0, 0, 0], ["Sn", "2d", "1/3", "2/3", 0.3437], ["P", "2d", "1/3", "2/3", 0.7975]], "relaxed_in": "r²SCAN+rVV10", "before_relaxation": {"source": "a calculated one from the Open Quantum Materials Database", "space_group": "P-3m1", "cell": {"a": 4.067, "c": 9.703}, "sites": [["Sr", "1a", 0, 0, 0], ["Sn", "2d", "1/3", "2/3", 0.3467], ["P", "2d", "1/3", "2/3", 0.7966]]}}, "notes_on_the_results": {"notes": ["The states at the Fermi level are averaged over about 0.1 eV. The mesh of k-points doesn't resolve so few, so they and the Sommerfeld coefficient are only rough.", "Through its 6 P, Sr shares edges with 6 Sr and 6 Sn, and corners with 6 Sn. Through its 3 P, Sn shares edges with 3 Sr, and corners with 3 Sr and 6 Sn (Sn–P–Sn 96°).", "The strongest bonds, judged by their lengths, form layers, and the shortest contact between those is Sn–Sn at 3.83 Å.", "The formation energy is relative to fcc Sr (ferromagnetic in r²SCAN+rVV10, unlike the real metal; the moments lower that metal by about 8 meV per Sr atom), grey Sn and black P (measured enthalpies usually start from red P or else from white P, which lies higher).", "The crystal lies 38 meV per atom above another structure of this formula, one built by analogy with a form of SrSn₂As₂, in space group R-3m. That structure has a formation energy of −0.623 eV per atom and 25.8 Å³ per atom, and is listed with 5 atoms in its primitive cell. On its own mesh of k-points, that structure's gap is zero in r²SCAN+rVV10.", "No moments survive from a start with parallel spins.", "Any gap is under 0.05 eV, as the valence and conduction bands touch or nearly do.", "With spin–orbit coupling it has no gap, as the valence and conduction bands overlap by at least 0.02 eV. Without it there is none, as they overlap by at least 0.02 eV. The two overlaps come from different k-points, so a change in them needn't all be the coupling's.", "Its bands, in r²SCAN+rVV10, touch or overlap only slightly, and that functional can close a real gap."]}, "run_times": {"relaxation_and_ground_state": ["The learned potential PET-MAD, first guess at the structure, which DFT may not use (5 atoms): 9 s on 4 vCPUs (AMD EPYC).", "r²SCAN+rVV10 single point, 3 runs (5 atoms): from 5 s (243 k-points, light settings) to 8 s (243 k-points, spin-polarised, light settings) on 4 vCPUs (AMD EPYC), summing to 20 s.", "r²SCAN+rVV10 relaxation (5 atoms, 324 k-points, 6 steps): 16 s on 4 vCPUs (AMD EPYC).", "r²SCAN+rVV10 relaxation (5 atoms, 735 k-points, 5 steps): 9 s on 16 vCPUs (AMD EPYC).", "r²SCAN+rVV10 single point with band energies, 2 runs (5 atoms, 400 k-points): 6 s (bands at 206 k-points) and 11 s (bands at 640 k-points) on 16 vCPUs (AMD EPYC).", "r²SCAN+rVV10 single point with band energies (5 atoms, 400 k-points, bands at 6 k-points): 6 s on 4 vCPUs (AMD EPYC).", "r²SCAN+rVV10 single point with density of states (5 atoms, 144 k-points, 1,152-point k-mesh for the density of states): 9 s on 4 vCPUs (AMD EPYC).", "r²SCAN+rVV10+SOC single point with density of states (5 atoms, 144 k-points, 1,152-point k-mesh for the density of states): 13 s on 16 vCPUs (AMD EPYC).", "r²SCAN+rVV10+SOC single point with band energies (5 atoms, 144 k-points, bands at 11 k-points): 10 s on 4 vCPUs (AMD EPYC).", "Together these used 15 vCPU-minutes."]}}